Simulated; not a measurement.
{"formula": "FeTa2F12", "space_group": "P-1", "property": "refractive index and optical absorption", "method": {"name": "r²SCAN+U+rVV10 by independent particles, moved to HSE06's gap, without excitons, local fields, phonons or spin–orbit coupling", "program": "dft", "known_error": "We have no test on magnets, and in our tests on 54 other crystals with direct gaps over 1.2 eV, it missed the refractive index measured below the gap by 3% on average."}, "notes": ["In a magnet one shift for all transitions is crude, and those within an ion's own shell, which colour many such crystals, are missing. Local fields would lower the index and the absorption most for light polarised perpendicular to its layers. In our tests on four layered semiconductors, that index less the one within the layers was 0.2 to 0.6 too high, so a large birefringence may be half the real one, and a small one many times too small or of the wrong sign.", "Spin–orbit coupling, which is left out, narrows the band gap by an estimated 0.08 eV, and may move the onsets by as much.", "The onsets share the error of HSE06's gap. In our tests on 44 magnetic insulators of 3d metals, HSE06 missed the measured gap, mostly an edge of absorption, by 0.7 eV on average, and was usually too wide.", "Coordinates of k are in the reciprocal axes of the conventional cell.", "The remaining notes are on the crystal's structure and ground state.", "In our tests on five chlorides and bromides, the gap in r²SCAN with a U was up to 1.5 eV too narrow. We have tested no fluoride, whose gap may be several eV too narrow.", "r²SCAN+U+rVV10 can choose the wrong magnetic order, or give one to a crystal that really has none."], "caution": "Some of these results are doubtful; see the notes after them.", "structure": {"cell": {"a": 4.951, "b": 5.443, "c": 8.731, "alpha": 74.61, "beta": 90.15, "gamma": 63.06}, "sites": [["Fe", "1a", 0, 0, 0], ["Ta", "2i", 0.2586, 0.517, 0.7266], ["F", "2i", 0.0323, 0.2608, 0.4528], ["F", "2i", 0.0061, 0.7308, 0.8663], ["F", "2i", 0.0719, 0.2655, 0.7994], ["F", "2i", 0.4511, 0.742, 0.0688], ["F", "2i", 0.4515, 0.7441, 0.71], ["F", "2i", 0.4608, 0.7357, 0.3711]], "relaxed_in": "r²SCAN+U+rVV10 (U = 2.5 eV on Fe)", "starting_structure": "a guess, made by putting other elements into another crystal's structure, and relaxing or resizing it with learned potentials"}, "values": {"refractive_index_at_long_wavelengths": 1.58, "electronic_permittivity": 2.49, "refractive_index_at_589_nm": 1.6, "refractive_index_at_589_nm_by_polarisation": {"at 34° from c": 1.58, "at 28° from a": 1.6, "at 14° from b": 1.61}, "birefringence_at_long_wavelengths": 0.022, "birefringence_at_589_nm": 0.024, "abbe_number": 48, "onset_of_direct_absorption_at_1_per_μm_eV": 3.86, "onset_above_band_gap_eV": 0.1, "onset_of_direct_absorption_at_10_per_μm_eV": 6.19, "direct_absorption_at_589_nm_per_μm": 0, "efficiency_of_an_ideal_solar_cell_0.5_μm_thick_by_direct_absorption_percent": 0.1}, "ground_state": {"method": "r²SCAN+U+rVV10", "program": "dft", "energy_above_hull_meV_per_atom": 0, "magnetic_order": "ferromagnetic", "kind_of_order_is_decided_in_this_method": false}, "notes_on_the_results": {"notes": ["Every transition is moved up by 0.73 eV, which makes the least direct gap 3.82 eV, as in HSE06. The band gap in HSE06 is 3.77 eV, and without phonons nothing is absorbed between the two.", "The transition across r²SCAN+U+rVV10's least direct gap, at the zone-boundary point k = (0, 0.5, 0), is forbidden or nearly so: its Kane energy 2|p|²/m is under 0.01 eV. No transition at that point up to 3.0 eV higher has a mean Kane energy of 1 eV.", "Some polarisation reaches 1 per μm at 3.84 eV, but from 4.29 to 5.97 eV none does, and only at 6.14 eV do they all. The first polarisation lies at 13° from b and the last at 39° from a, 86° apart. In between, the strongest absorption falls back to 0.00 per μm, at 4.89 eV.", "Up to 11 eV, the mean ε₂, smoothed, has peaks of 0.29 at 4.1 eV, 0.53 at 6.3 eV and 6.3 at 8.6 eV.", "A weaker band lies below the main absorption, and the onset at 1 per μm may be either's.", "The remaining notes are on the crystal's structure and ground state.", "The magnetic order is undecided, since the lowest states are too close to rank with confidence.", "The gap depends on the order: in r²SCAN+U+rVV10 and on the same k-points, another state, with opposed spins and no net moment, has a gap that is 0.05 eV wider."]}, "run_times": {"this_property": ["HSE06 single point with band energies (15 atoms, 32 k-points, bands at 2 k-points, spin-polarised): 62 s on 16 vCPUs (AMD EPYC).", "r²SCAN+U+rVV10 single point with independent-particle optics, 2 runs (15 atoms, 224 k-points, spin-polarised): 66 s (1 k-point for the optics, 39 empty bands) and 11 min (59 empty bands) on 16 vCPUs (AMD EPYC).", "Together these used 3.6 vCPU-hours."]}}